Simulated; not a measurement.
{"material": "HfO2 with Sc on 6.25% of the cation sites, compensating vacancies on 1.56% of the O sites and uncompensated vacancies on 3.12% of the O sites, stress-free", "series": ["HfO2 with 2 Sc on cation sites, 1 anion vacancy and n uncompensated anion vacancies, in a cell of 32 formula units, stress-free: the number n changes", "Fluorite oxides with 2 Sc on cation sites, 1 anion vacancy and 2 uncompensated anion vacancies, in a cell of 32 formula units, stress-free: the host changes", "HfO2 with 2 X on cation sites, 1 anion vacancy and 2 uncompensated anion vacancies, in a cell of 32 formula units, stress-free: the element X changes"], "method": "Plane-wave PAW DFT in our DFT code, with static nuclei, in a neutral periodic cell of 32 formula units, Hf30Sc2O61. Structures were searched with the learned potential PET-MAD, which also proposed the steps, and relaxed on r²SCAN+rVV10's forces at the k-point (¼, ¼, ¼). Values in r²SCAN, PBEsol and LDA are each relaxed again in that functional, on its own lattice, and HSE06's are single points on the r²SCAN+rVV10 structures. Energies, gaps and charges are taken on four k-points that include Γ, after a search for lower electronic states, which also tries spin in the main method, and in the others if the gap is narrow. A gap is between the last filled and the first empty level there, a defect's included. The smooth cutoff is centred at 570 eV, or 510 eV in HSE06. The cell's edges are free and its angles held. The polar phase's long axis is a, its polar and spacer layers alternate along b, and its polar axis is c. Space groups are those of the pure oxides. The starting state was tested for a plateau by relaxing its atoms further, towards 0.001 eV/Å, and then its cell if they moved, and any fall of over 0.5 meV per formula unit was kept. The reversed states and any minimum on a route weren't tested so. The cations are in one fixed quasi-random arrangement. Coordinations are Hoppe's effective ones, with their weighted bond lengths. The dopants' and vacancies' sites aren't searched again in the reversed state, so it can differ in energy. Uniform reversal is a climbing elastic band on which the rows of anions along c are held in step, as is the ions' net shift along a and b. The atoms are otherwise free. A barrier is its top over the starting state. That top wasn't tested for a second unstable direction, so a lower way may lie beside it. The polarisation is half the charge that a reversal moves along c, by Berry phases. Those phases, and the images' and the reversed state's energies, are at (¼, ¼, ¼). The steepest slope is the field along c at which the band's own path would run downhill throughout. Nothing is relaxed in a field, so it only estimates the intrinsic coercive field. Real films switch by nuclei and moving walls, at lower fields. The free path holds no atoms, and its barrier depends on the cell's size. It was searched with PET-MAD, on which its way between the saddles rests. The other methods have only the saddle that is highest in the main one. PET-MAD would relax an uncompensated vacancy as a charged one, so it searched with those filled, and DFT refined the summits with them empty. So a path that begins at such a vacancy wasn't looked for.", "known_errors": ["The checks against measurements give mean differences, for r²SCAN+rVV10 unless another method is named. Our marks were set beforehand. A value's is in brackets, and changes between compositions or stresses have to be within 50% of their size, with 80% going the right way.", "The polarisation by the tetragonal route, against spontaneous ones inferred from Y-doped HfO2 films: 12% off on 3 values (mark 20%). This met our marks.", "That polarisation, against √3 times the remanent one of (111) HfO2 films with Ce, Y or Zr: 2.1 times as large on 5 values (mark 20%); the changes are 46% off; 2 of 2 go the right way. This missed our marks. A remanent value counts only the part of a film that is polar and switches.", "The steepest slope of a uniform reversal's energy against its polarisation, on the route where it's least, against the coercive fields along c of (111) HfO2 films with Ce, Y or Zr: 7.7 times as large on 5 values (mark 50%). This missed our marks. Films switch by nuclei and moving walls.", "Barriers have no measured values. Other dopants weren't checked, nor the effects of vacancies or strain.", "VASP's r²SCAN+rVV10 differs by 4% on 22 barriers (of 74 meV per formula unit on average).", "In undoped crystals, on 24 barriers (of 106 meV per formula unit on average), the differences from the RPA are 5% for r²SCAN+rVV10, 7% for r²SCAN, 5% for PBEsol, 9% for LDA and 12% for HSE06.", "The free path is searched twice, the second time harder, and the lower sound one is kept. ", "Our DFT code warns that the Berry phases' mesh is coarse, but 2×2×4 k-points changed 15 polarisations by 0.3% at most.", "Another quasi-random arrangement of the dopants changed 48 uniform barriers by 11% on average, and 37 meV per formula unit at most."], "doubts": ["Some of these results are doubtful; see the notes after them."], "starting_state": {"r²SCAN+rVV10": {"a_b_c_A": [5.223, 5.013, 5.04], "volume_per_cation_site_A3": 32.99, "by_element": {"Sc": {"coordination": 6.2, "bond_A": 2.133, "bader_charge_e": 2.11}, "Hf": {"coordination": 6.5, "bond_A": 2.124, "bader_charge_e": 2.64}, "O": {"coordination": 3.4, "bond_A": 2.124, "bader_charge_e": -1.37}}, "mean_anion_shifts_from_fluorite_A": {"tetragonal_along_a": 0.353, "polar_along_c": 0.279, "antipolar_along_c": 0.283}}, "gap_eV": {"r²SCAN+rVV10": 1.52, "HSE06": 2.13}}, "uniform_reversal": {"by the tetragonal structure": {"motion": "The threefold oxygens go back through their fluorite sites, and the same layers end polar.", "barrier_meV_per_formula_unit": {"r²SCAN+rVV10": 64.5, "r²SCAN": 64.9, "PBEsol": 62.2, "LDA": 60.2, "HSE06": 60.4}, "polarisation_uC_per_cm2": {"r²SCAN+rVV10": 49.9, "r²SCAN": 48.1, "PBEsol": 50.6, "LDA": 53.0}, "steepest_slope_as_a_field_there_and_back_MV_per_cm": {"r²SCAN": [16.2, 12.7], "PBEsol": [15.4, 13.0], "LDA": [15.5, 12.8]}, "reversed_state's_energy_meV_per_formula_unit": {"r²SCAN+rVV10": 14.4, "r²SCAN": 14.6, "PBEsol": 13.8, "LDA": 14.3}, "no_field": "In r²SCAN+rVV10 the band takes another way, or is too irregular for one.", "r²SCAN+rVV10": {"band": "It began as a straight one by the undistorted tetragonal structure, since a band by way of the relaxed tetragonal minimum was higher.", "anions'_mean_travel_against_the_cations_A": 0.556, "effective_charge_of_an_anion_over_that_travel_e": -1.94, "images": {"charge_switched_uC_per_cm2": [0.0, 5.5, 10.7, 15.9, 21.9, 29.8, 36.0, 41.8, 49.2, 46.5, 47.4, 53.0, 60.4, 70.0, 82.3, 88.4, 94.2, 99.7], "energy_meV_per_formula_unit": [0.0, 6.1, 21.2, 38.0, 52.3, 58.5, 56.8, 53.3, 53.1, 52.6, 52.5, 54.0, 59.4, 64.5, 49.8, 33.8, 20.1, 14.4], "largest_force_left_eV_per_A": 0.08}}, "top": {"r²SCAN+rVV10": {"a_b_c_A": [5.175, 5.042, 5.047], "volume_per_cation_site_A3": 32.93, "by_element": {"Sc": {"coordination": 6.1, "bond_A": 2.129, "bader_charge_e": 2.12}, "Hf": {"coordination": 6.2, "bond_A": 2.124, "bader_charge_e": 2.65}, "O": {"coordination": 3.3, "bond_A": 2.124, "bader_charge_e": -1.37}}, "mean_anion_shifts_from_fluorite_A": {"tetragonal_along_a": 0.279, "polar_along_c": -0.104, "antipolar_along_c": -0.083}}, "gap_eV": {"r²SCAN+rVV10": 1.67, "HSE06": 2.34}}}, "with the layers changing roles": {"motion": "The spacer layers turn polar as the polar ones turn into spacers. Halfway is the Pbcn structure, or the tetragonal one where the antipolar shift vanishes.", "barrier_meV_per_formula_unit": null, "polarisation_uC_per_cm2": {"r²SCAN": 51.6, "PBEsol": 53.9, "LDA": 56.3}, "no_polarisation": {"r²SCAN+rVV10": "The Berry phase's branch couldn't be followed from one image to the next."}, "steepest_slope_as_a_field_there_and_back_MV_per_cm": {"r²SCAN": [15.4, 10.2], "PBEsol": [14.9, 9.6], "LDA": [14.8, 9.2]}, "reversed_state's_energy_meV_per_formula_unit": {"r²SCAN+rVV10": 22.0, "r²SCAN": 22.4, "PBEsol": 20.4, "LDA": 19.5}, "antipolar_shift_near_halfway_A": {"r²SCAN+rVV10": 0.02, "r²SCAN": 0.01, "PBEsol": 0.01, "LDA": 0.02}, "r²SCAN+rVV10": {"images": {"energy_meV_per_formula_unit": [0.0, 1.8, 10.0, 25.0, 39.8, 52.4, 57.6, 58.3, 97.9, 80.4, 62.4, 44.7, 30.3, 28.4, 22.0], "largest_force_left_eV_per_A": 1.43}}, "top": {"r²SCAN+rVV10": {"a_b_c_A": [5.133, 5.049, 5.044], "volume_per_cation_site_A3": 32.68, "by_element": {"Sc": {"coordination": 6.3, "bond_A": 2.141, "bader_charge_e": 2.12}, "Hf": {"coordination": 6.5, "bond_A": 2.138, "bader_charge_e": 2.66}, "O": {"coordination": 3.4, "bond_A": 2.138, "bader_charge_e": -1.38}}, "mean_anion_shifts_from_fluorite_A": {"tetragonal_along_a": 0.232, "polar_along_c": -0.048, "antipolar_along_c": -0.006}}, "gap_eV": {"r²SCAN+rVV10": 0.53, "HSE06": 1.05}}}, "across the cation planes": {"motion": "The threefold oxygens go on through a plane of cations, by the Pbcm structure. That moves charge the opposite way to the other two routes.", "barrier_meV_per_formula_unit": {"r²SCAN+rVV10": 163.8, "r²SCAN": 178.6, "PBEsol": 161.4, "LDA": 154.0, "HSE06": 196.0}, "polarisation_uC_per_cm2": {"r²SCAN+rVV10": 67.3, "r²SCAN": 68.6, "PBEsol": 66.9, "LDA": 66.5}, "steepest_slope_as_a_field_there_and_back_MV_per_cm": {"r²SCAN+rVV10": [17.5, 16.7], "r²SCAN": [18.6, 17.9], "PBEsol": [17.6, 17.1], "LDA": [17.4, 16.8]}, "reversed_state's_energy_meV_per_formula_unit": {"r²SCAN+rVV10": 16.3, "r²SCAN": 16.4, "PBEsol": 15.4, "LDA": 15.9}, "r²SCAN+rVV10": {"anions'_mean_travel_against_the_cations_A": 0.714, "effective_charge_of_an_anion_over_that_travel_e": -2.04, "images": {"charge_switched_uC_per_cm2": [0.0, 7.4, 17.7, 32.0, 49.4, 68.6, 87.3, 103.7, 117.1, 127.2, 134.6], "energy_meV_per_formula_unit": [0.0, 9.2, 40.0, 91.6, 142.7, 163.7, 144.9, 100.9, 55.2, 25.7, 16.3], "largest_force_left_eV_per_A": 0.08}}, "top": {"r²SCAN+rVV10": {"a_b_c_A": [5.254, 4.988, 4.891], "volume_per_cation_site_A3": 32.05, "by_element": {"Sc": {"coordination": 5.4, "bond_A": 2.088, "bader_charge_e": 2.1}, "Hf": {"coordination": 6.0, "bond_A": 2.114, "bader_charge_e": 2.63}, "O": {"coordination": 3.1, "bond_A": 2.103, "bader_charge_e": -1.36}}, "mean_anion_shifts_from_fluorite_A": {"tetragonal_along_a": 0.377, "polar_along_c": 0.625, "antipolar_along_c": 0.625}}, "gap_eV": {"r²SCAN+rVV10": 1.3, "HSE06": 1.88}}}}, "easiest_uniform_route": {"r²SCAN+rVV10": "by the tetragonal structure", "r²SCAN": "by the tetragonal structure", "PBEsol": "by the tetragonal structure", "LDA": "by the tetragonal structure", "HSE06": "by the tetragonal structure"}, "lowest_free_path_found": {"search": "PET-MAD relaxed 14 paths, towards 3 reversed states. The one that was kept, by its r²SCAN+rVV10 top, began as the route by the tetragonal structure, taken as a moving front. It has 2 high summits in PET-MAD, of which r²SCAN+rVV10 refined 2.", "barrier_meV_per_formula_unit": null}, "changes": {"from": "HfO2 with Sc on 6.25% of the cation sites and compensating vacancies on 1.56% of the O sites, stress-free", "the barrier to uniform reversal by the tetragonal structure, in meV per formula unit": {"r²SCAN+rVV10": -2.0, "r²SCAN": -2.5, "PBEsol": -0.2, "LDA": 0.9, "HSE06": -2.3, "methods_agree_on_the_sign": "too close to tell"}, "the barrier to uniform reversal across the cation planes, in meV per formula unit": {"r²SCAN+rVV10": -2.5, "r²SCAN": 1.1, "PBEsol": -4.6, "LDA": -8.6, "HSE06": 2.2, "methods_agree_on_the_sign": "no"}, "the polarisation that reverses by the tetragonal structure, in μC/cm²": {"r²SCAN+rVV10": -0.4, "r²SCAN": -0.6, "PBEsol": -0.1, "LDA": 0.0, "methods_agree_on_the_sign": "too close to tell"}, "the polarisation that reverses across the cation planes, in μC/cm²": {"r²SCAN+rVV10": -0.2, "r²SCAN": 0.1, "PBEsol": -0.3, "LDA": -0.5, "methods_agree_on_the_sign": "too close to tell"}}, "r²SCAN+rVV10_structure_at_the_top_by_the_tetragonal_structure": {"cell_A": [[10.351, 0.0, 0.0], [0.0, 10.085, 0.0], [0.0, 0.0, 10.094]], "fractional_positions": {"Sc": "0.9921 0.0051 0.0312; 0.2466 0.5157 0.2882", "Hf": "0.9933 0.0029 0.5254; 0.0118 0.2524 0.2669; 0.0044 0.2483 0.7787; 0.9964 0.5043 0.0305; 0.9926 0.5002 0.5218; 0.0072 0.7518 0.2703; 0.0082 0.7488 0.7809; 0.2527 0.9999 0.2725; 0.2583 0.0024 0.7778; 0.2438 0.2270 0.0038; 0.2356 0.2483 0.5247; 0.2551 0.5044 0.7775; 0.2441 0.7434 0.0279; 0.2390 0.7469 0.5297; 0.4950 0.0037 0.0247; 0.4966 0.0066 0.5226; 0.5078 0.2395 0.2865; 0.4998 0.2542 0.7726; 0.5111 0.5085 0.0162; 0.4909 0.5016 0.5190; 0.5018 0.7455 0.2735; 0.5044 0.7530 0.7670; 0.7587 0.9995 0.2747; 0.7608 0.0071 0.7748; 0.7375 0.2483 0.0305; 0.7446 0.2478 0.5261; 0.7544 0.5016 0.2767; 0.7613 0.5104 0.7749; 0.7453 0.7537 0.0245; 0.7460 0.7492 0.5248", "O": "0.1455 0.1219 0.1481; 0.0997 0.1225 0.3953; 0.1460 0.1123 0.6444; 0.1103 0.1135 0.8963; 0.1110 0.3704 0.1312; 0.1514 0.3709 0.3895; 0.0852 0.3582 0.6294; 0.1594 0.3562 0.8731; 0.1421 0.6237 0.1507; 0.1007 0.6254 0.4012; 0.1458 0.6117 0.6501; 0.1086 0.6119 0.9003; 0.0999 0.8692 0.1351; 0.1597 0.8693 0.3862; 0.0854 0.8580 0.6293; 0.1673 0.8513 0.8762; 0.3924 0.1506 0.1343; 0.3546 0.1354 0.3972; 0.3964 0.1252 0.6575; 0.4033 0.3914 0.3683; 0.3421 0.3787 0.6396; 0.3975 0.3660 0.9163; 0.3942 0.6086 0.1482; 0.3548 0.6432 0.4000; 0.3952 0.6254 0.6489; 0.3609 0.6292 0.8974; 0.3470 0.8821 0.1323; 0.4135 0.8964 0.3734; 0.3433 0.8808 0.6318; 0.4135 0.8962 0.8764; 0.6408 0.1168 0.1555; 0.6442 0.1169 0.6431; 0.5934 0.1306 0.9007; 0.5820 0.3633 0.1352; 0.6547 0.3570 0.3804; 0.5880 0.3658 0.6317; 0.6537 0.3797 0.8884; 0.6483 0.6178 0.1450; 0.6025 0.6148 0.3950; 0.6458 0.6204 0.6472; 0.6094 0.6313 0.8955; 0.5914 0.8601 0.1290; 0.6564 0.8640 0.3802; 0.5909 0.8629 0.6262; 0.6593 0.8752 0.8834; 0.8904 0.1385 0.1488; 0.8439 0.1259 0.4016; 0.8969 0.1363 0.6465; 0.8480 0.1454 0.8943; 0.8433 0.3884 0.1298; 0.9038 0.3822 0.3802; 0.8372 0.3926 0.6306; 0.9128 0.3960 0.8790; 0.8951 0.6327 0.1484; 0.8507 0.6284 0.3976; 0.8976 0.6367 0.6463; 0.8585 0.6402 0.8976; 0.8466 0.8850 0.1337; 0.9082 0.8839 0.3828; 0.8373 0.8940 0.6273; 0.9126 0.8956 0.8764"}}, "notes_on_the_results": {"doubts": ["A force of 1.43 eV/Å is left in the top of the route with the layers changing roles, so its energy isn't given.", "The search for electronic states lowered the top of the route with the layers changing roles by 0.41 eV a cell in r²SCAN+rVV10 and 0.59 eV a cell in HSE06. The lower energy is used, but the atoms weren't relaxed again in that state.", "A force of 0.29 eV/Å is left in the free path's top, so its energy isn't given.", "r²SCAN+rVV10 found no saddle near the free path's top, which was only relaxed across PET-MAD's path, and wasn't relaxed in other functionals."]}, "run_times": ["tighter r²SCAN+rVV10 relaxations of the phases in our DFT code, 5 runs (93 atoms): 49 to 248 s each on 8 vCPUs (AMD EPYC, Intel Xeon).", "one route's r²SCAN+rVV10 relaxations and elastic bands in our DFT code, with starts and steps from PET-MAD, 4 runs (93 atoms): 1,669 to 7,020 s each on 8 vCPUs (AMD EPYC, Intel Xeon).", "a search for paths with PET-MAD, and its r²SCAN+rVV10 saddles in our DFT code, 2 runs (93 atoms): 2,134 to 2,396 s each on 16 vCPUs (Intel Xeon).", "r²SCAN+rVV10 single points in our DFT code, with a search for lower electronic states and Bader charges (93 atoms): 5,927 s on 16 vCPUs (Intel Xeon).", "the phases, bands and saddle relaxed again in r²SCAN, in our DFT code, with steps from PET-MAD (93 atoms): 6,760 s on 8 vCPUs (AMD EPYC).", "tighter r²SCAN relaxations of the phases in our DFT code (93 atoms): 287 s on 8 vCPUs (AMD EPYC).", "r²SCAN single points in our DFT code, with a search for lower electronic states (93 atoms): 618 s on 8 vCPUs (AMD EPYC).", "the phases, bands and saddle relaxed again in PBEsol, in our DFT code, with steps from PET-MAD (93 atoms): 5,510 s on 8 vCPUs (Intel Xeon).", "tighter PBEsol relaxations of the phases in our DFT code (93 atoms): 566 s on 8 vCPUs (Intel Xeon).", "PBEsol single points in our DFT code, with a search for lower electronic states (93 atoms): 177 s on 8 vCPUs (AMD EPYC).", "the phases, bands and saddle relaxed again in LDA, in our DFT code, with steps from PET-MAD (93 atoms): 3,731 s on 8 vCPUs (Intel Xeon).", "tighter LDA relaxations of the phases in our DFT code (93 atoms): 266 s on 8 vCPUs (Intel Xeon).", "LDA single points in our DFT code, with a search for lower electronic states (93 atoms): 455 s on 8 vCPUs (Intel Xeon).", "HSE06 single points in our DFT code, with a search for lower electronic states (93 atoms): 315 s on one H100.", "r²SCAN+rVV10 single points in our DFT code, with a search for lower electronic states and Berry phases (93 atoms): 2,295 s on 16 vCPUs (AMD EPYC).", "r²SCAN single points in our DFT code, with a search for lower electronic states and Berry phases (93 atoms): 2,465 s on 8 vCPUs (AMD EPYC).", "PBEsol single points in our DFT code, with a search for lower electronic states and Berry phases (93 atoms): 960 s on 8 vCPUs (AMD EPYC).", "LDA single points in our DFT code, with a search for lower electronic states and Berry phases (93 atoms): 2,499 s on 8 vCPUs (Intel Xeon)."]}